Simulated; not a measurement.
{"formula": "NaMn3V4O12", "space_group": "C2/m", "property": "electric field gradients and quadrupole couplings", "method": {"name": "r²SCAN+U (U = 1.7 eV on Mn and 1 eV on V)", "program": "dft", "known_error": "In our tests on 74 crystals, none a known magnet or with a U, 83 quadrupole couplings lay typically 10% from the measured ones, but small ones can be far off, and in four salts with nearly degenerate d orbitals Fe's Mössbauer splittings were mostly 1.6 to 3 times too large."}, "notes": ["The gradients are for atoms at rest. Vzz is the tensor's principal value of largest size. A coupling is the size of eQVzz/h, for the isotope's tabulated quadrupole moment Q (Stone, IAEA, INDC(NDS)-0833, 2021). A site's number counts its element's sites in the structure's order.", "The gradients are those of the magnetic state, whose order, uneven filling of the orbitals or slight distortion can give a site a gradient or an asymmetry that the structure's symmetry forbids. Where it makes a site's atoms differ, the largest is given. An NQR line leaves out the hyperfine field of that order, which would split it.", "The remaining notes are on the crystal's structure and ground state.", "The crystal's structure is within 0.1 Å of space group Im-3.", "r²SCAN+U can choose the wrong magnetic order, or give one to a crystal that really has none.", "With a U, an order of the d orbitals can distort a crystal far more than it really does."], "caution": "Some of these results are doubtful; see the notes after them.", "values": {"sites": {"Na": {"Vzz_1e21_V_per_m2": 0.12, "asymmetry": 0.27, "isotope": "23Na", "quadrupole_coupling_size_MHz": 0.308, "highest_NQR_line_MHz": 0.156}, "Mn1": {"Vzz_1e21_V_per_m2": 9.62, "asymmetry": 0.15, "isotope": "55Mn", "quadrupole_coupling_size_MHz": 76.8, "highest_NQR_line_MHz": 22.9}, "Mn2": {"Vzz_1e21_V_per_m2": 10.2, "asymmetry": 0.08, "isotope": "55Mn", "quadrupole_coupling_size_MHz": 81.0, "highest_NQR_line_MHz": 24.3}, "Mn3": {"Vzz_1e21_V_per_m2": 9.59, "asymmetry": 0.15, "isotope": "55Mn", "quadrupole_coupling_size_MHz": 76.5, "highest_NQR_line_MHz": 22.8}, "V1": {"Vzz_1e21_V_per_m2": -4.5, "asymmetry": 1.0, "isotope": "51V", "quadrupole_coupling_size_MHz": 5.65, "highest_NQR_line_MHz": 1.08}, "V2": {"Vzz_1e21_V_per_m2": -6.07, "asymmetry": 0.59, "Vzz_axis": "at 61° to its shortest bond (to O)", "isotope": "51V", "quadrupole_coupling_size_MHz": 7.63, "highest_NQR_line_MHz": 1.58}, "O1": {"Vzz_1e21_V_per_m2": -3.31, "asymmetry": 0.22, "isotope": "17O", "quadrupole_coupling_size_MHz": 2.05, "highest_NQR_line_MHz": 0.61}, "O2": {"Vzz_1e21_V_per_m2": -3.18, "asymmetry": 0.19, "isotope": "17O", "quadrupole_coupling_size_MHz": 1.97, "highest_NQR_line_MHz": 0.587}, "O3": {"Vzz_1e21_V_per_m2": -3.59, "asymmetry": 0.25, "isotope": "17O", "quadrupole_coupling_size_MHz": 2.22, "highest_NQR_line_MHz": 0.659}, "O4": {"Vzz_1e21_V_per_m2": -3.35, "asymmetry": 0.32, "isotope": "17O", "quadrupole_coupling_size_MHz": 2.07, "highest_NQR_line_MHz": 0.61}}}, "structure": {"cell": {"a": 10.368, "b": 7.376, "c": 7.32, "beta": 134.67}, "sites": [["Na", "2a", 0, 0, 0], ["Mn", "2b", 0, 0.5, 0], ["Mn", "2c", 0, 0, 0.5], ["Mn", "2d", 0, 0.5, 0.5], ["V", "4e", 0.25, 0.25, 0], ["V", "4f", 0.25, 0.25, 0.5], ["O", "4i", 0.3107, 0, 0.1288], ["O", "4i", 0.3131, 0, 0.5005], ["O", "8j", 0.0042, 0.1841, 0.313], ["O", "8j", 0.1847, 0.3065, 0.1789]], "relaxed_in": "r²SCAN+U (U = 1.7 eV on Mn and 1 eV on V)", "starting_structure": "a calculated one from the Materials Project"}, "ground_state": {"method": "r²SCAN+U", "program": "dft", "energy_above_hull_meV_per_atom": 40, "magnetic_order": "ferromagnetic", "kind_of_order_is_decided_in_this_method": false}, "notes_on_the_results": {"notes": ["By Löwdin's projections, V1's d orbitals hold 3.22 electrons, and dxy + dx²−y² − (dxz + dyz)/2 − dz² is −0.31, with z along the axis of Vzz; V2's d orbitals hold 3.23 electrons, and dxy + dx²−y² − (dxz + dyz)/2 − dz² is −0.37, with z along the axis of Vzz. These counts move charge from anions to cations, so they compare only between sites with like neighbours, and to about 0.03 electron. A positive imbalance makes Vzz more positive, but uneven p orbitals, which aren't counted, often outweigh it.", "At Na, Mn1, Mn2, Mn3, O1, O2, O3 and O4, a coarser mesh of k-points may change the gradient by up to a quarter, or by 0.04 × 10²¹ V/m² where it is small.", "Where the asymmetry is near 1, Vzz's sign and axis say little.", "The remaining notes are on the crystal's structure and ground state.", "The crystal's relaxation began in space group Im-3 with 20 atoms in the primitive cell, and didn't keep that symmetry.", "The electrons with a U may settle in several states, and this is the lowest that a search found in this cell.", "The crystal comes out as a metal with its U, which suits insulators: a U favours moments, and an order of charges or orbitals that would open a gap can be missed."]}, "run_times": {"this_property": ["r²SCAN+U single point with electric field gradients, 2 runs (20 atoms, spin-polarised): 86 s (500 k-points) and 2.0 min (864 k-points) on 16 vCPUs (AMD EPYC).", "r²SCAN+U single point (20 atoms, 500 k-points, spin-polarised): 1.8 min on 16 vCPUs (AMD EPYC).", "Together these used 83 vCPU-minutes."]}}